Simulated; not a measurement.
{"formula": "CaYB", "space_group": "Cmcm", "property": "electric field gradients and quadrupole couplings", "method": {"name": "r²SCAN", "program": "dft", "known_error": "In our tests on 74 crystals, none a known magnet or with a U, 83 quadrupole couplings lay typically 10% from the measured ones, but small ones can be far off, and in four salts with nearly degenerate d orbitals Fe's Mössbauer splittings were mostly 1.6 to 3 times too large."}, "notes": ["The gradients are for atoms at rest. Vzz is the tensor's principal value of largest size. A coupling is the size of eQVzz/h, for the isotope's tabulated quadrupole moment Q (Stone, IAEA, INDC(NDS)-0833, 2021).", "The gradients are those of the magnetic state, whose order, uneven filling of the orbitals or slight distortion can give a site a gradient or an asymmetry that the structure's symmetry forbids. Where it makes a site's atoms differ, the largest is given. An NQR line leaves out the hyperfine field of that order, which would split it."], "caution": "Some of these results are doubtful; see the notes after them.", "structure": {"cell": {"a": 3.581, "b": 25.586, "c": 3.286}, "sites": [["Ca", "4c", 0, 0.188, 0.25], ["Y", "4c", 0, 0.4375, 0.25], ["B", "4c", 0, 0.0121, 0.25]], "relaxed_in": "r²SCAN", "starting_structure": "a calculated one from the Alexandria database"}, "values": {"sites": {"Ca": {"Vzz_1e21_V_per_m2": 2.73, "asymmetry": 0.67, "isotope": "43Ca", "quadrupole_coupling_size_MHz": 2.69, "highest_NQR_line_MHz": 0.549}, "Y": {"Vzz_1e21_V_per_m2": 4.89, "asymmetry": 0.34}, "B": {"Vzz_1e21_V_per_m2": -0.74, "asymmetry": 0.03, "Vzz_axis": "along c", "isotope": "11B", "quadrupole_coupling_size_MHz": 0.727, "highest_NQR_line_MHz": 0.364}}}, "ground_state": {"method": "r²SCAN", "program": "dft", "energy_above_hull_meV_per_atom": 77, "magnetic_order": "antiferromagnetic"}, "notes_on_the_results": {"notes": ["By Löwdin's projections, B's p orbital along the axis of Vzz holds 0.88 electrons, and the two across it 0.88 each on average. These counts move charge from anions to cations, so they compare only between sites with like neighbours, and to about 0.03 electron. In our tests an imbalance of under 0.2 electron followed the gradient poorly.", "At Ca and Y, a coarser mesh of k-points may change the gradient by up to a quarter, or by 0.04 × 10²¹ V/m² where it is small.", "The remaining notes are on the crystal's structure and ground state.", "Each spin is spread over several atoms or lies between them. The spin density's absolute value adds up to 0.71 μB per formula unit, and the moments within atomic spheres, without their signs, to 0.09. The state that counts as parallel spins has a net moment of 0.12 μB per formula unit, though part of that state's own spin density is opposed, so that its absolute value adds up to 0.23. DFT often gives a metal weak moments that the real one lacks, so this one's may not be real."]}, "run_times": {"this_property": ["r²SCAN single point with electric field gradients, 2 runs (12 atoms, spin-polarised): 7.2 min (364 k-points) and 14 min (660 k-points) on 4 vCPUs (Intel Xeon).", "r²SCAN single point with electric field gradients, 2 runs (12 atoms, spin-polarised): 5.3 min (364 k-points) and 11 min (660 k-points) on 16 vCPUs (Intel Xeon).", "r²SCAN single point (12 atoms, 280 k-points, spin-polarised): 12 min on 4 vCPUs (Intel Xeon).", "r²SCAN single point (12 atoms, 280 k-points, spin-polarised): 7.2 min on 16 vCPUs (Intel Xeon).", "Together these used 8.6 vCPU-hours."]}}